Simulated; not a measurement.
{"formula": "Na3BiO4", "space_group": "P2/c", "property": "band gap", "method": {"name": "HSE06, without phonons or spin–orbit coupling, but for the values that name the coupling", "program": "dft", "known_error": "In our tests on 150 semiconductors to which it gave 1 to 4 eV, HSE06 missed the measured gap by 0.3 eV on average, and was up to about 1 eV too narrow in ionic ones."}, "notes": ["The change that spin–orbit coupling makes to the gap is from HSE06 made self-consistent with it.", "Coordinates of k are in the reciprocal axes of the conventional cell."], "caution": "The crystal's structure or ground state is in some doubt; see the notes after the results.", "values": {"band_gap_eV": 2.59, "gap_type": "indirect", "valence_top_at": "zone-boundary point k = (0, 0.5, 0)", "conduction_bottom_at": "Γ", "least_direct_gap_eV": 2.72, "least_direct_gap_at": "Γ", "band_gap_with_spin_orbit_eV": 2.61, "least_direct_gap_with_spin_orbit_eV": 2.76}, "measured": ["Measured: band gap 2.61 eV (monoclinic, powder)."], "structure": {"cell": {"a": 5.839, "b": 6.676, "c": 5.652, "beta": 109.81}, "sites": [["Na", "2e", 0, 0.1023, 0.25], ["Na", "2e", 0, 0.6292, 0.25], ["Na", "2f", 0.5, 0.8816, 0.25], ["Bi", "2f", 0.5, 0.363, 0.25], ["O", "4g", 0.2646, 0.1538, 0.0315], ["O", "4g", 0.2913, 0.3989, 0.5012]], "relaxed_in": "r²SCAN", "starting_structure": "a measured one from the Crystallography Open Database"}, "ground_state": {"method": "r²SCAN", "program": "dft", "energy_above_hull_meV_per_atom": 0, "band_gap_eV": 1.66, "band_gap_with_spin_orbit_eV": 1.68, "magnetic_order": "none"}, "notes_on_the_results": {"notes": ["The remaining notes are on the crystal's structure and ground state.", "Learned potentials relaxed some other structures of this formula and put them higher, and DFT didn't calculate them, so one may still be lower."]}, "run_times": {"this_property": ["HSE06 single point with band energies (16 atoms, 48 k-points, bands at 5 k-points): 27 s on 16 vCPUs (AMD EPYC).", "HSE06 single point (16 atoms, 20 k-points): 11 s on 16 vCPUs (AMD EPYC).", "HSE06+SOC single point (16 atoms, 20 k-points): 54 s on 16 vCPUs (AMD EPYC).", "Together these used 25 vCPU-minutes."]}}